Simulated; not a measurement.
{"formula": "AcUPO2", "space_group": "Cmcm", "property": "relaxed structure and formation energy", "method": {"name": "r²SCAN", "program": "dft", "known_error": "On compounds of Pa to Cm in our tests, with or without rVV10, it missed over 50 measured formation enthalpies by 0.07 to 0.08 eV per atom and 147 volumes by 2.2% on average."}, "notes": ["A learned potential took the relaxation's first steps, and DFT finished it. No distortion of lower symmetry was looked for, except any that an order of spins or orbitals brings, so the crystal may be unstable against one.", "The values with spin–orbit coupling rest on a further run, with no atom moved and the spins started along c. All the others leave it out. With Pa to Cm we haven't tested the coupling's effect on the formation energy against measurement, and it can differ much between functionals and between programs.", "The hull is built from a list of measured and predicted phases of these elements, in the same method. Most of those were relaxed by a learned potential and then loosely by DFT, which in a few left the potential's cell as it was.", "In our tests the cohesive energies of Th to Cm missed by up to 1 eV per atom.", "Our list of phases has no other structure of this formula, so none was compared.", "A partly filled 5f shell has several states in r²SCAN, and a calculation can end in one that is up to 0.1 eV per atom above the lowest, with another gap and another ranking of the magnetic orders.", "The moments on uranium are the spins alone, without the orbital moment, which opposes the spin and is usually as large or larger. The real moments on uranium, and their order, may be quite different, or they may vanish.", "Actinium and uranium have no stable isotopes, so this crystal is radioactive.", "Its two gaps alone don't show whether spin–orbit coupling has inverted the bands.", "r²SCAN can choose the wrong magnetic order, or give one to a crystal that really has none."], "structure": {"cell": {"a": 4.033, "b": 12.326, "c": 7.77}, "sites": [["Ac", "4c", 0, 0.268, 0.25], ["U", "4a", 0, 0, 0], ["P", "4c", 0, 0.5396, 0.25], ["O", "8f", 0, 0.1651, 0.5579]], "relaxed_in": "r²SCAN", "before_relaxation": {"source": "a calculated one from the Alexandria database", "space_group": "Cmcm", "cell": {"a": 4.048, "b": 12.351, "c": 7.676}, "sites": [["Ac", "4c", 0, 0.2682, 0.25], ["U", "4a", 0, 0, 0], ["P", "4c", 0, 0.5381, 0.25], ["O", "8f", 0, 0.1651, 0.5557]]}}, "values": {"formation_energy_eV_per_atom": -2.953, "energy_above_hull_meV_per_atom": 0, "cohesive_energy_eV_per_atom": 6.56, "band_gap_eV": 0.23, "gap_is_direct": true, "least_direct_gap_eV": 0.23, "density_g_per_cm3": 9.08, "volume_Å3_per_atom": 19.31, "magnetic_order": "antiferromagnetic", "kind_of_order_is_decided_in_this_method": true, "net_moment_μB_per_formula_unit": 0.0, "formation_energy_with_spin_orbit_eV_per_atom": -2.966, "band_gap_with_spin_orbit_eV": 0.37, "dimensions_of_bonding": 3, "is_polar": false, "nearest_neighbours_Å": {"U–O": 2.08, "Ac–O": 2.64, "U–P": 2.84}, "neighbours": {"Ac": "6 O (4 at 2.64 and 2 at 2.71 Å) and 3 P (1 at 3.35 and 2 at 3.46 Å)", "U": "2 O at 2.08 Å (180° apart) and 4 P at 2.84 Å [UO₂P₄ octahedron]", "P": "4 U at 2.84 Å and 3 Ac (1 at 3.35 and 2 at 3.46 Å)", "O": "1 U at 2.08 Å and 3 Ac (2 at 2.64 and 1 at 2.71 Å)"}, "shortest_distances_of_other_pairs_Å": {"Ac–U": 3.83, "U–U": 3.88}, "lowest_mixture_of_other_formulas": [{"formula": "UO2", "space_group": "Cmce", "share_of_atoms": 0.6, "formation_energy_eV_per_atom": -3.691, "structure_is_from": "our own calculations"}, {"formula": "AcP", "space_group": "Fm-3m", "share_of_atoms": 0.4, "formation_energy_eV_per_atom": -1.75, "structure_is_by_analogy": true}], "energy_above_that_mixture_meV_per_atom": -38}, "notes_on_the_results": {"notes": ["Through its 3 P and 6 O, Ac shares faces with 2 Ac and 2 U, edges with 4 Ac and 4 U, and corners with 4 Ac and 4 U. Through its 4 P and 2 O, U shares faces with 2 Ac, edges with 4 Ac and 4 U, and corners with 4 Ac and 4 U (U–P–U 160°).", "The formation energy is relative to fcc Ac, α-U, black P (measured enthalpies usually start from red P or else from white P, which lies higher) and O₂ molecules.", "The relaxed crystal is itself among the listed phases, one from Alexandria.", "Its gap is called direct or indirect in the zone of the magnetic cell, which is twice as large as the crystal's primitive cell and folds its bands. r²SCAN puts the filled 5f levels of uranium too high and the empty ones too low, so the real gap may be much wider than r²SCAN's, as it was by 1.5 to 2 eV in our tests of three dioxides."]}, "run_times": {"relaxation_and_ground_state": ["The learned potential PET-OMat, first guess at the structure, which DFT may not use (10 atoms): 7 s on 4 vCPUs (AMD EPYC).", "r²SCAN single point, 3 runs (10 atoms): from 19 s (240 k-points, light settings) to 95 s (240 k-points, spin-polarised, light settings) on 4 vCPUs, summing to 2.7 min.", "r²SCAN single point, 12 runs (spin-polarised): from 12 s (10 atoms, 300 k-points, light settings) to 9.1 min (20 atoms, 150 k-points, light settings) on 16 vCPUs, summing to 20 min.", "r²SCAN relaxation, 2 runs (spin-polarised): 64 s (10 atoms, 240 k-points, 9 steps) and 69 s (20 atoms, 48 k-points, 6 steps) on 16 vCPUs (AMD EPYC).", "r²SCAN single point with band energies, 7 runs (20 atoms, spin-polarised): from 37 s (36 k-points, bands at 13 k-points) to 2.6 min (240 k-points, bands at 14 k-points) on 16 vCPUs, summing to 9.6 min.", "r²SCAN+SOC single point with band energies, 2 runs (20 atoms, 36 k-points): 8.2 min (bands at 13 k-points) and 24 min (with a search for the band edges over many further k-points) on 16 vCPUs.", "Together these used 17 vCPU-hours."]}}